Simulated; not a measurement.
{"formula": "Cu3VSeS3", "space_group": "R3m", "property": "electric field gradients and quadrupole couplings", "method": {"name": "r²SCAN", "program": "dft", "known_error": "In our tests on 74 crystals, 83 quadrupole couplings of various elements lay typically 10% from the measured ones, and within 25% four times in five, though small ones can be far off."}, "notes": ["The gradients are for atoms at rest. Vzz is the tensor's principal value of largest size. A coupling is the size of eQVzz/h, for the isotope's tabulated quadrupole moment Q (Stone, IAEA, INDC(NDS)-0833, 2021).", "The remaining notes are on the crystal's structure and ground state.", "r²SCAN puts Cu's and Ag's filled d levels too high, so such a compound's gap is typically 0.6 to 1.1 eV too narrow, and can close."], "values": {"sites": {"Cu": {"Vzz_1e21_V_per_m2": -1.75, "asymmetry": 0.13, "Vzz_axis": "at 45° to its shortest bond (to S)", "isotope": "63Cu", "quadrupole_coupling_size_MHz": 9.3, "highest_NQR_line_MHz": 4.66}, "V": {"Vzz_1e21_V_per_m2": 0.67, "asymmetry": 0.0, "isotope": "51V", "quadrupole_coupling_size_MHz": 0.845, "highest_NQR_line_MHz": 0.181}, "Se": {"Vzz_1e21_V_per_m2": -2.34, "asymmetry": 0.0}, "S": {"Vzz_1e21_V_per_m2": -2.35, "asymmetry": 0.05, "isotope": "33S", "quadrupole_coupling_size_MHz": 3.95, "highest_NQR_line_MHz": 1.97}}}, "structure": {"cell": {"a": 7.747, "c": 9.223}, "sites": [["Cu", "9b", 0.1639, 0.8361, 0], ["V", "3a", 0, 0, 0.169], ["Se", "3a", 0, 0, 0.4227], ["S", "9b", 0.1788, 0.8212, 0.7544]], "relaxed_in": "r²SCAN", "starting_structure": "a guess, made by putting other elements into another crystal's structure, and relaxing or resizing it with learned potentials"}, "ground_state": {"method": "r²SCAN", "program": "dft", "energy_above_hull_meV_per_atom": 0, "magnetic_order": "none"}, "notes_on_the_results": {"notes": ["Among the atoms of Cu, Vzz lies along 3 different directions.", "By Löwdin's projections, Cu's d orbitals hold 9.70 electrons, and dxy + dx²−y² − (dxz + dyz)/2 − dz² is +0.03, with z along the axis of Vzz. These counts move charge from anions to cations, so they compare only between sites with like neighbours, and to about 0.03 electron. A positive imbalance makes Vzz more positive, but uneven p orbitals, which aren't counted, often outweigh it."]}, "run_times": {"this_property": ["r²SCAN single point with electric field gradients (8 atoms, 256 k-points): 20 s on 4 vCPUs (AMD EPYC).", "r²SCAN single point (8 atoms, 256 k-points): 21 s on 4 vCPUs (AMD EPYC).", "Together these used 2.7 vCPU-minutes."]}}